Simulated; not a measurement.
{"title": "A matched pair for the selective deposition of HfO₂: HfCp(NMe₂)₃, with OctSH as the inhibitor, on W(110) and on SiO₂", "precursor": "HfCp(NMe₂)₃ [(cyclopentadienyl)tris(dimethylamido)hafnium]", "inhibitor": "OctSH [1-octanethiol]", "co-reactant": "H₂O [water]", "series": ["Selective deposition: HfCp(NMe₂)₃ [(cyclopentadienyl)tris(dimethylamido)hafnium], after each inhibitor, on two surfaces. The first is bare W(110), and the second is amorphous SiO₂ with 4.1 OH per nm²"], "method": "Plane-wave PAW DFT, on periodic slabs. Learned potentials quenched any glass and proposed the poses and paths, and r²SCAN+rVV10 refined the lowest, so it gives the structures, bond lengths and charges. The other functionals' energies are single points on those structures, with hybrids only where the slab has a gap. A lower pose or path may exist, and only a few sorts of first reaction were searched. On a layer those were up to three sorts at what is left of the surface, and one attack on the inhibitor.", "known_errors": "Such calculations failed our test of whether they predict a measured selectivity. A kinetic rule, which we fixed beforehand, turned their energies into a call of growth on one surface, on the other, or with no selectivity. It was right for 22 of 50 published cases (44%), where always saying “no selectivity” is right for 25. Of the 25 selective cases it got 6 and had 3 backwards, and it called 9 of the other 25 selective. Where all the functionals agreed it was right for 19 of 38. On 24 further cases it got 11, as does that same guess. This tests the slabs, the energies and that rule together, and says nothing of any one energy's accuracy. The simpler comparisons of rates that are given here weren't tested themselves, and neither they nor the methods' agreement should be read as a forecast of whether or where a film grows. Each surface is one small, ideal patch, which is taken to stay as it is. A rate is that of the most reactive site that was found, however scarce, so a face with few such sites can seem as reactive as one with many. Steps, grain boundaries, dirt, later reactions, the precursor's decomposition in the gas and the growth of nuclei are left out, so a ratio of first steps' rates isn't a film's selectivity. This method's transition states missed our check against measurements: r²SCAN+rVV10 put 18 of 19, mostly of small molecules on silicon and metals, lower against the gas than experiments do, and was off by 0.38 eV on average (76% of their mean size, or 3.7 decades in a rate at 250 °C), and rev-vdW-DF2 by 0.30 eV (59%). A second check judged r²SCAN+rVV10's mean errors by pass marks that we fixed beforehand. Its measurements are mostly of small molecules, and its desorptions mostly of weakly bound ones, near 200 K. The 55 free-energy barriers to desorption from metals were 22% off, mostly too high, which passes, but is no better than guessing one value for all (rev-vdW-DF2 was 30% off, mostly too low, and misses). Without Au and Ag r²SCAN+rVV10's error is 32%, which would miss. The 31 on bare oxides and graphite were 18% off, which passes (rev-vdW-DF2 was 29% off, and misses). The 20 prefactors of desorption were 1.5 decades off, mostly too high, which only just passes, but is no better than guessing one value for all. The 16 free-energy barriers to a first reaction on metals were 26% off, mostly too low, which misses (rev-vdW-DF2 was 26% off, mostly too low, and misses). The 14 free-energy barriers to a layer's decomposition on metals were 51% off, mostly too high, which misses, and is no better than guessing one value for all (rev-vdW-DF2 was 50% off, and misses). The worst was four times too high, in a perfect layer that left its fragments no free site, and 3 more layers gave no value. The 10 chances that a precursor reacts at a collision were 4.2 decades off, too high in 8, which misses, and is no better than guessing one value for all (rev-vdW-DF2 was 4.0 decades off, too high in 8, and misses). About half of those references are our estimates from the dose that saturates a face, whereas the calculation is for its best site. The 12 chances that H₂ or CH₄ reacts at a collision with a metal were 1.6 decades off, too high in 12, which passes (rev-vdW-DF2 was 1.0 decades off, too high in 10, and passes). The 43 full layers' densities were 27% off, which misses. On metals the outcome was right for 42 of 43 molecules that react on heating, and 18 of 27 that leave whole, which misses. Another 5 of its slowest cases hadn't ended. No rate was checked for a precursor of Mo, Ru or Hf, on a native oxide, or for any precursor on a layer. The SiO₂ slab isn't in its lowest form. The values here count from the slab as it was prepared, unless they say otherwise.", "definitions": "Energies are electronic ones, in eV, with no zero-point term. A binding energy, a top and a reaction energy count from the surface and the molecule apart, and are negative where they lie lower. A reaction's top is its highest saddle, or what stands in for one, and its products may lie higher still. Its barrier is that top above the whole molecule's bound state, as it's given. No barrier was searched between that state and the gas or a path's start, so the desorption barrier is taken as the binding's size. A reaction's values are those of the site where its path was followed, and its product may lie lower at another. A table of the fastest reaction's rates takes each method's own fastest at each temperature. But on a layer each reaction's way in from the gas was followed too, and gives the top where it's the harder step. A layer's loss counts from the intact layer, with any co-reactant apart. It's that of one of the better-held molecules, so a weaker one may go sooner, and the last ones later. A method that has no value for it is given r²SCAN+rVV10's in the fates. Those and the uptakes are a freshly dosed layer's, before any co-reactant. A star marks what is bound to the surface, and ·H a molecule or ligand that has taken up a hydrogen.", "rates": {"about": "Rates are by transition-state theory, from each named method's energies on r²SCAN+rVV10's structures, with a value for each temperature. The spread is the range of the methods' logarithms. rev-vdW-DF2 and optB88-vdW are close kin, so their agreement shows little. Gases are ideal, with their translation, rigid rotation, symmetry number and spin. Calculated vibrations are r²SCAN+rVV10's harmonic ones, of the whole molecule and of the surface's light atoms that it engages. A small imaginary one counts as real, and any under 50 cm⁻¹ is raised to that. Estimated vibrations come from a rule of ours, which turns a gas's rigid motions into soft vibrations and is fitted to calculated ones, so their prefactors are only typical ones. On 919 calculated states, most of them outside that fit, it misses the free energy's thermal part by 12% on average (about 13-fold in a rate at 280 °C), and by far more with bulky ligands, so it's shifted to match a like calculated state where there is one. For a bulky precursor that is bonded or reacting on an insulator's layer, that shift instead comes from fits of ours to how tightly its structure is held, made on about 4,000 calculated states. With each face left out in turn, they miss those states' thermal part by 5% on average (about threefold in a rate at 250 °C). They're less sure in the most crowded states, and at a top that is no saddle. On a conductor's layer the same fits are used, and are less sure, since they were made on insulators. They're corrected there by half of their mean miss on the clean face, for that precursor or else for others. Every site is taken to cover 0.2 nm², to match the calculated one, to ignore its neighbours and to trap each molecule that strikes it while it's empty. Desorption follows from that by detailed balance. “At once” marks a constant over kT/h, about 10¹³ s⁻¹, where this theory fails and no spread is given. A reaction's rate is how fast an unreacted site is converted for good, if that were its only reaction. A product can fall back until its by-product leaves, or until a further step uses it up, which is assumed to take a second. Only the time that a site spends unreacted is counted, so a rate can exceed that step's. A layer's group that leaves as a molecule counts as lost only once it's in the gas. An H atom that splits off an arriving molecule on a metal is assumed not to return. The rate includes the wait for a molecule, so it can't exceed the collisions, and methods that all reach that limit may still differ on the barrier. Tunnelling, other conformers and a weakly bound molecule's free gliding are left out, so the spread isn't the whole error. These are single steps on an ideal face, and not rates of growth.", "celsius": [150, 250, 350], "pressures_Pa": {"precursor": 10, "inhibitor": 100, "co-reactant": 100}}, "surfaces": {"W(110)": {"is": "bare W(110)", "work_function_eV": {"r²SCAN+rVV10": 4.99}}, "SiO₂": {"is": "amorphous SiO₂ with 4.1 OH per nm²", "note": "This is one patch of 1.5 nm² of one glass, whose sites differ from each other and from other patches'. It has strained small rings, and hollows about 5 Å deep.", "slab's_band_edges_from_the_vacuum_eV": {"r²SCAN+rVV10": {"highest_filled": -8.15, "lowest_empty": -1.93}, "HSE06-D3(BJ)": {"highest_filled": -9.09, "lowest_empty": -1.75}}}}, "precursor_on_the_clean_surfaces": {"W(110)": {"cell": "1.13 nm², 64 atoms before the gas, 3×3 k-points and 510 eV", "doubts": ["Some of these results are doubtful; see the notes after them."], "whole_molecule": {"held_by": "3 bonds between its Hf and the face's W, 7 bonds between its C and the face's W and 2 bonds between its N and the face's W", "shortest_distances_Å": {"its Hf to the face's W": 2.91, "its C to the face's W": 2.22, "its N to the face's W": 2.3}, "its_most_stretched_bond": "Hf–C, by 90%", "bader_charge_of_the_bound_molecule_e": -1.34, "binding_energy_eV": {"r²SCAN+rVV10": -4.46, "rev-vdW-DF2": -3.85, "optB88-vdW": -3.6, "spread": "0.86 eV (19%)"}, "vibrations": "calculated", "desorption": {"log10_prefactor_per_second_at_250_C": 22.3, "log10_rate_constant_per_second": {"r²SCAN+rVV10": [-31.5, -21.2, -14.2], "rev-vdW-DF2": [-24.2, -15.3, -9.3], "optB88-vdW": [-21.2, -12.9, -7.2], "spread": [10.3, 8.3, 7.0]}}}, "fastest_reaction_by_r²SCAN+rVV10_at_250_C": {"equation": "HfCp(NMe₂)₃ → C₁₁H₂₂HfN₃* + H*, by C–H scission", "doubts": ["Its top is the highest structure on the lowest way through all that DFT's search calculated, and may be no true saddle.", "Some of these results are doubtful; see the notes after them."], "sort": "scission of one of its C–H bonds", "lengths_at_its_top_Å": {"C–H, parting": 1.48}, "bader_charge_of_the_gas's_atoms_at_its_end_e": -2.16, "vibrations": "calculated", "log10_prefactor_per_second_at_250_C": 12.9, "notes_on_the_results": {"doubts": ["An approximate top stands in for its transition state, so its rate is rough.", "On its path the molecule comes near its periodic image, so the values include that contact."]}}, "other_reactions": [{"equation": "HfCp(NMe₂)₃ → Hf(C₅H₅)(NMe₂)₂* + NMe₂*", "doubts": ["Some of these results are doubtful; see the notes after them."], "notes_on_the_results": {"doubts": ["On its path the molecule comes near its periodic image, so the values include that contact.", "Its reaction energy is that of a lower form of the product, to which no way was calculated."]}}, {"equation": "HfCp(NMe₂)₃ → Hf(NMe₂)₃* + C₅H₅*", "no_result": "DFT followed it, but its top, its product or its rate was unsound, so its values are left out. As calculated it wasn't clearly faster than those that are given, though it might be."}], "notes_on_the_results": {"doubts": ["The bound molecule comes within 2.2 Å of its periodic image, so its energy includes that contact.", "The bound molecule has a bond far longer than in the gas (Hf–C, by 90%), so it's only loosely called whole. Its binding, and the barriers that count from it, are those of a molecule that has already opened or partly come apart."]}}, "SiO₂": {"doubts": ["Some of these results are doubtful; see the notes after them."], "whole_molecule": {"held_by": "1 hydrogen bond between its N and the face's H", "shortest_distances_Å": {"its N to the face's H": 1.6}, "its_most_stretched_bond": "Hf–N, by 5%", "bader_charge_of_the_bound_molecule_e": 0.15, "binding_energy_eV": {"r²SCAN+rVV10": -1.3, "rev-vdW-DF2": -1.15, "optB88-vdW": -1.51, "HSE06-D3(BJ)": -1.37, "ωB97M-V": -1.32, "spread": "0.36 eV (28%)"}, "vibrations": "calculated", "desorption": {"log10_prefactor_per_second_at_250_C": 20.6, "log10_rate_constant_per_second": {"r²SCAN+rVV10": [6.2, 9.0, 10.9], "rev-vdW-DF2": [8.0, 10.4, 12.0], "optB88-vdW": [3.7, 6.9, 9.1], "HSE06-D3(BJ)": [5.4, 8.3, 10.3], "ωB97M-V": [6.0, 8.8, 10.7], "spread": [4.3, 3.5, 2.9]}}}, "fastest_reaction_by_r²SCAN+rVV10_at_250_C": {"equation": "O–H* + HfCp(NMe₂)₃ → O–Hf(C₅H₅)(NMe₂)₂* + HNMe₂", "sort": "exchange of its NMe₂ with the face's O–H", "lengths_at_its_top_Å": {"O–H, parting": 1.85, "H–N, forming": 1.02, "Hf–O, forming": 2.92}, "reaction_energy_with_the_by_product_in_the_gas_eV": {"r²SCAN+rVV10": -1.74, "rev-vdW-DF2": -1.66, "optB88-vdW": -1.95, "HSE06-D3(BJ)": -1.9, "ωB97M-V": -1.85, "spread": "0.29 eV (17%)"}, "desorption_barrier_of_the_by_product_eV": {"r²SCAN+rVV10": 0.58, "rev-vdW-DF2": 0.46, "optB88-vdW": 0.57, "HSE06-D3(BJ)": 0.44, "ωB97M-V": 0.62, "spread": "0.18 eV (31%)"}, "vibrations": "calculated"}, "other_reactions": [{"equation": "O–H* + HfCp(NMe₂)₃ → O–Hf(NMe₂)₃* + CpH", "doubts": ["Some of these results are doubtful; see the notes after them."], "r²SCAN+rVV10": {"reaction_energy_with_the_by_product_in_the_gas_eV": -0.67}, "notes_on_the_results": {"doubts": ["Another proposed path, which might be lower, came to nothing in DFT."]}}], "notes_on_the_results": {"doubts": ["One of its paths starts from a minimum at about -1.8 eV in r²SCAN+rVV10, which lies below the bound molecule but wasn't counted as whole. A molecule that settles there is held more firmly, and may face higher barriers, than is given."]}}}, "inhibitor_on_the_clean_surfaces": {"W(110)": {"cell": "1.48 nm², 84 atoms before the gas, 3×3 k-points and 510 eV", "whole_molecule": {"held_by": "2 bonds between its S and the face's W", "shortest_distances_Å": {"its S to the face's W": 2.42}, "bader_charge_of_the_bound_molecule_e": -0.31, "binding_energy_eV": {"r²SCAN+rVV10": -2.61, "rev-vdW-DF2": -2.27, "optB88-vdW": -2.3, "spread": "0.34 eV (13%)"}, "vibrations": "calculated", "desorption": {"log10_prefactor_per_second_at_250_C": 20.2, "log10_rate_constant_per_second": {"r²SCAN+rVV10": [-10.8, -4.8, -0.8], "rev-vdW-DF2": [-6.7, -1.5, 1.9], "optB88-vdW": [-7.1, -1.8, 1.7], "spread": [4.1, 3.3, 2.7]}}}, "fastest_reaction_by_r²SCAN+rVV10_at_250_C": {"equation": "OctSH → C₈H₁₇S* + H*, by S–H scission", "doubts": ["Some of these results are doubtful; see the notes after them."], "sort": "scission of its S–H bond", "lengths_at_its_top_Å": {"S–H, parting": 1.43}, "bader_charge_of_the_gas's_atoms_at_its_end_e": -1.14, "vibrations": "calculated", "log10_prefactor_per_second_at_250_C": 12.7, "notes_on_the_results": {"doubts": ["On its path the molecule comes near its periodic image, so the values include that contact."]}}, "other_reactions": [{"equation": "OctSH → C₈H₁₇S* + H*", "doubts": ["Some of these results are doubtful; see the notes after them."], "notes_on_the_results": {"doubts": ["On its path the molecule comes near its periodic image, so the values include that contact.", "Its reaction energy is that of a lower form of the product, to which no way was calculated."]}}, {"equation": "OctSH → C₈H₁₇S* + H*, by C–H scission", "doubts": ["Some of these results are doubtful; see the notes after them."], "notes_on_the_results": {"doubts": ["On its path the molecule comes near its periodic image, so the values include that contact."]}}]}, "SiO₂": {"cell": "2.90 nm², 202 atoms before the gas, 1×1 k-points and 540 eV", "whole_molecule": {"held_by": "2 hydrogen bonds between its S and the face's H", "shortest_distances_Å": {"its S to the face's H": 2.22}, "bader_charge_of_the_bound_molecule_e": 0.09, "binding_energy_eV": {"r²SCAN+rVV10": -1.04, "rev-vdW-DF2": -1.0, "optB88-vdW": -1.32, "HSE06-D3(BJ)": -1.18, "ωB97M-V": -1.04, "spread": "0.32 eV (31%)"}, "vibrations": "calculated", "desorption": {"log10_prefactor_per_second_at_250_C": 18.4, "log10_rate_constant_per_second": {"r²SCAN+rVV10": [7.4, 9.5, 10.9], "rev-vdW-DF2": [7.9, 9.9, 11.3], "optB88-vdW": [4.0, 6.8, 8.6], "HSE06-D3(BJ)": [5.6, 8.1, 9.7], "ωB97M-V": [7.3, 9.4, 10.9], "spread": [3.9, 3.1, 2.7]}}}, "fastest_reaction_by_r²SCAN+rVV10_at_250_C": {"equation": "OH* + OctSH → C₈H₁₇S* + H₂O", "sort": "condensation of its S–H with the face's O–H group", "lengths_at_its_top_Å": {"S–H, parting": 1.53, "Si–O, parting": 1.91, "H–O, forming": 1.39, "Si–S, forming": 2.27}, "reaction_energy_with_the_by_product_in_the_gas_eV": {"r²SCAN+rVV10": -0.05, "rev-vdW-DF2": -0.09, "optB88-vdW": -0.36, "HSE06-D3(BJ)": -0.28, "ωB97M-V": -0.13, "spread": "0.31 eV"}, "desorption_barrier_of_the_by_product_eV": {"r²SCAN+rVV10": 0.56, "rev-vdW-DF2": 0.54, "optB88-vdW": 0.57, "HSE06-D3(BJ)": 0.55, "ωB97M-V": 0.5, "spread": "0.07 eV (12%)"}, "vibrations": "calculated", "log10_prefactor_per_second_at_250_C": 11.1}, "other_reactions": [{"equation": "OctSH → C₈H₁₇S* + H*, by S–H scission, opening one of the face's Si–O bonds", "doubts": ["Some of these results are doubtful; see the notes after them."], "notes_on_the_results": {"doubts": ["At 250 °C its product mostly falls back.", "A path with a saddle 0.32 eV lower was passed over, for its poorer product or its other stages.", "Its reaction energy is that of a lower form of the product, to which no way was calculated."]}}]}}, "inhibitor_layers": {"W(110)": {"form": "a layer of C₈H₁₇S from OctSH, held by S–W bonds (OctSH → C₈H₁₇S* + ½ H₂)", "molecules_in_the_cell": 9, "molecules_per_nm2": 6.1, "height_Å": 13.2, "bonds_to_the_face": {"S–W": {"for_each_molecule": 3.0, "mean_Å": 2.59}}, "share_of_the_face_hidden_from_above": 0.99, "widest_opening_from_above_Å": 0.2, "widest_opening_with_one_missing_Å": 2.8, "energy_of_adding_the_first_eV": {"r²SCAN+rVV10": -3.28, "rev-vdW-DF2": -2.97, "optB88-vdW": -3.04, "spread": "0.31 eV (9%)"}, "loss_by_heat": {"equation": "C₈H₁₇S* → C₈H₁₇* + S*", "doubts": ["Some of these results are doubtful; see the notes after them."], "reaction_energy_eV": {"r²SCAN+rVV10": 0.29, "rev-vdW-DF2": 0.25, "optB88-vdW": 0.24, "spread": "0.05 eV (17%)"}, "vibrations": "calculated and estimated", "log10_rate_of_crossing_its_top_per_molecule_per_second": {"r²SCAN+rVV10": [5.0, 6.6, 7.6], "rev-vdW-DF2": [6.0, 7.4, 8.3], "optB88-vdW": [6.1, 7.4, 8.3], "spread": [1.1, 0.8, 0.7]}, "notes_on_the_results": {"doubts": ["By r²SCAN+rVV10 at 250 °C its product mostly falls back, so its rate of crossing is an upper limit on its decomposing by this path.", "In C₈H₁₇S* → C₈H₁₇* + S* nothing was followed to the gas. Its products lie where the path ended, which may be far above their lowest places. So the molecule may decompose nearly as fast as it crosses that top."]}}, "loss_by_H₂O": {"equation": "C₈H₁₇S* + H₂O → OctSH + OH*", "doubts": ["Some of these results are doubtful; see the notes after them."], "note": "In r²SCAN+rVV10 its top is crossed far faster than this, and the rate is set by the escape of what leaves.", "reaction_energy_with_the_by_product_adsorbed_eV": {"r²SCAN+rVV10": 0.93, "rev-vdW-DF2": 0.91, "optB88-vdW": 0.82, "spread": "0.11 eV (12%)"}, "reaction_energy_with_the_by_product_in_the_gas_eV": {"r²SCAN+rVV10": 2.23, "rev-vdW-DF2": 2.22, "optB88-vdW": 2.66, "spread": "0.44 eV (20%)"}, "the_same_with_the_product_settled_to_a_lower_form_which_the_rates_do_not_use_eV": {"r²SCAN+rVV10": 2.09, "rev-vdW-DF2": 1.94, "optB88-vdW": 2.37, "spread": "0.43 eV (21%)"}, "vibrations": "calculated", "notes_on_the_results": {"doubts": ["A stretch of its way has no located saddle, and a higher one may lie there.", "This is of H₂O's binding. No bound state of the whole molecule was found."]}}}, "SiO₂": {"no_layer": "No layer was built, since by r²SCAN+rVV10 the whole molecule leaves within a second even at 100 °C, and no reaction that was found would leave a lasting product within an hour at 1 kPa and up to 400 °C."}}, "precursor_on_a_full_layer": {"W(110)": {"note": "These take the layer as given, though r²SCAN+rVV10 doesn't show it to stay at 150 or 250 or 350 °C.", "cell": "1.48 nm², with 318 atoms in the slab and its layer, 2×2 k-points and a cutoff of 510 eV", "not_searched": ["The clean face's reaction HfCp(NMe₂)₃ → Hf(NMe₂)₃* + C₅H₅* wasn't searched here."], "whole_molecule": {"held_by": "no bond or hydrogen bond, going by distances", "shortest_distances_Å": {"its H to an inhibitor's C": 2.7}, "height_of_its_Hf_above_the_undisturbed_layer's_highest_heavy_atom_Å": 4.3, "bader_charge_of_the_bound_molecule_e": 0.01, "binding_energy_eV": {"r²SCAN+rVV10": -0.5, "rev-vdW-DF2": -0.44, "optB88-vdW": -0.7, "spread": "0.26 eV (52%)"}, "vibrations": "estimated", "desorption": {"log10_rate_constant_per_second": {"r²SCAN+rVV10": ["at once", "at once", "at once"], "rev-vdW-DF2": ["at once", "at once", "at once"], "optB88-vdW": [12.1, "at once", "at once"]}}}}}, "precursor_on_a_layer_with_one_molecule_missing": {"W(110)": {"note": "These take the layer as given, though r²SCAN+rVV10 doesn't show it to stay at 150 or 250 or 350 °C.", "cell": "1.48 nm², with 292 atoms in the slab and its layer, 2×2 k-points and a cutoff of 510 eV", "not_searched": ["The clean face's reaction HfCp(NMe₂)₃ → Hf(NMe₂)₃* + C₅H₅* wasn't searched here."], "whole_molecule": {"held_by": "no bond or hydrogen bond, going by distances", "shortest_distances_Å": {"its N to an inhibitor's H": 2.71}, "height_of_its_Hf_above_the_undisturbed_layer's_highest_heavy_atom_Å": 3.5, "bader_charge_of_the_bound_molecule_e": 0.0, "binding_energy_eV": {"r²SCAN+rVV10": -0.6, "rev-vdW-DF2": -0.54, "optB88-vdW": -0.81, "spread": "0.27 eV (45%)"}, "vibrations": "estimated", "desorption": {"log10_rate_constant_per_second": {"r²SCAN+rVV10": ["at once", "at once", "at once"], "rev-vdW-DF2": ["at once", "at once", "at once"], "optB88-vdW": [10.8, 12.4, "at once"]}}}}}, "comparison": {"about": "These are calculated steps on ideal slabs, and no forecast of whether or where a film grows, even where the methods agree. A rule that we built on such steps called 22 of 50 published cases of selective deposition rightly (44%), where always saying “no selectivity” gets 25. What follows comes from the same states as the rates above. The precursor's uptake is how often an empty site gains it for at least a second. Where the bound molecule stays that long, every collision is assumed to count, less any that a calculated saddle before that state turns back. Otherwise it's the collisions times the chance of its likeliest reaction that leaves its central atom there. It has a range where a product can fall back or carry that atom off, or where the whole molecule, if it ignored its neighbours, would fill most sites but leaves within a second, as the further step that uses that state up takes a second or no time. Where r²SCAN+rVV10 has a by-product leave within that second, its calculated exit is the further step, and gives no range. By our own criterion the inhibitor stays where a lone molecule takes the layer's form within 100 s at 100 Pa, and then can't return to the gas within a second. A form that loses an H to a metal, or an acidic one to a bare metallic nitride's N or a metal's adsorbed O (whose hop to the metal is assumed), stays instead unless it's over 0.2 eV uphill in free energy, with that H adsorbed or gone as H₂ at 0.1 Pa, and always where we lack the H's energy. The layer is then taken to be complete, unless heat removes one of its molecules, or takes one over the top of a scission on a metal (other than a β hydrogen's), within a second, which may only thin it, and the precursor then has no rate. Nor has it where a form that wouldn't last crosses such a top, or loses one of two fragments other than H, sooner than it returns to the gas. Otherwise, where no form stays the surface is taken to be clean, though a few molecules may still break there, and where only another form does, whose layer wasn't calculated, the precursor has no rate. A layer is full by our own cut-off on what a further molecule gains, and a missing molecule's site is as it was before the inhibitor came. Further bonds, cross-links and reactions of a molecule's leftover ligands are left out, and only a few sorts of loss were searched. A form that has given off a by-product is assumed not to return, though on a hydroxylated oxide it might, by taking a neighbouring OH's proton.", "the_inhibitor's_fate": {"W(110)": {"r²SCAN+rVV10": ["thins or decomposes", "thins or decomposes", "thins or decomposes"], "rev-vdW-DF2": ["thins or decomposes", "thins or decomposes", "thins or decomposes"], "optB88-vdW": ["thins or decomposes", "thins or decomposes", "thins or decomposes"]}, "SiO₂": {"r²SCAN+rVV10": ["reacts too slowly to stay", "reacts too slowly to stay", "reacts too slowly to stay"], "rev-vdW-DF2": ["reacts too slowly to stay", "reacts too slowly to stay", "reacts too slowly to stay"], "optB88-vdW": ["reacts too slowly to stay", "reacts too slowly to stay", "reacts too slowly to stay"], "HSE06-D3(BJ)": ["reacts too slowly to stay", "reacts too slowly to stay", "reacts too slowly to stay"], "ωB97M-V": ["reacts too slowly to stay", "reacts too slowly to stay", "reacts too slowly to stay"]}}, "log10_of_the_precursor's_uptake_on_W(110)_over_that_on_SiO₂": {"without the inhibitor": {"r²SCAN+rVV10": [0.0, 0.0, 0.0], "rev-vdW-DF2": [0.0, 0.0, 0.0], "optB88-vdW": [0.0, 0.0, 0.0], "spread": [0.0, 0.0, 0.0]}}, "at_250_C": {"the inhibitor": "By r²SCAN+rVV10, on W(110) the inhibitor thins or decomposes, and on SiO₂ it reacts too slowly to stay. On W(110) heat breaks up a better-held molecule of the layer in very roughly 10^-7 s (C₈H₁₇S* → C₈H₁₇* + S*, +0.3 eV), though its fragments may rejoin. What that leaves can differ from the calculated gap.", "without the inhibitor": "By r²SCAN+rVV10, on W(110) the precursor binds by 4.5 eV and stays, and is assumed to be taken up at every collision, which is an upper limit, as any barrier on its way in is left out. On W(110) its bound state already has a bond far longer than in the gas, and so is partly reacted. On SiO₂ the precursor is taken up by reacting (O–H* + HfCp(NMe₂)₃ → O–Hf(C₅H₅)(NMe₂)₂* + HNMe₂), at about 10^4 s⁻¹. Its calculated uptake is within tenfold on the two by all 3 methods. It's over 1 s⁻¹ on both by all 3 methods."}}, "run_times": {"about": "Measured hours of all the calculations that this pair draws on, most of which other records share. A card is a GPU.", "programs": ["dft", "dft", "PET-MAD-S 1.6.0", "dft-python", "simple-dftd3 1.7"], "r²SCAN+rVV10": {"core_hours": 3371.04, "card_hours": 0.39}, "rev-vdW-DF2": {"core_hours": 401.49}, "optB88-vdW": {"core_hours": 399.03}, "HSE06-D3(BJ)": {"core_hours": 2.5, "card_hours": 0.15}, "ωB97M-V": {"core_hours": 16.49, "card_hours": 0.37}, "searches, and other runs": {"core_hours": 1133.61, "card_hours": 0.23}}}